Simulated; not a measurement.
{"formula": "Ca5YMg6", "space_group": "Immm", "property": "optical response and colour of a metal", "method": {"name": "r²SCAN", "program": "dft", "known_error": "In our tests on 21 metals, its reflectance near 633 nm missed the measured one by 4 percentage points in the median, but by 19 to 28 in copper, TiN and AuAl₂, and in an earlier test by 38 in VN."}, "notes": ["The spectrum is that of independent particles, without local fields or spin–orbit coupling. The free electrons' damping isn't calculated, but taken as 0.1 eV. The transitions between bands are smeared by 0.1 eV, and their lifetimes, which would smooth peaks and dips, are left out.", "A reflectance is a flat surface's at normal incidence, and the colour is that of its mirror reflection in daylight. They and ε are means over polarisations. The film is free-standing and has that mean ε, and the sunlight is AM1.5G. The sphere is far smaller than the wavelength, and a value for a range is a mean over photon energy. The dip is the lowest clear local minimum from 390 to 750 nm, and its place is only rough.", "The lowest plasmon is taken as the first energy at which ε₁ rises through zero with an ε₂ under 2, or under 5 if that zero is sharp. The strongest peak of energy loss can lie far higher. Over 8 eV ε₁ often grazes zero, so the plasmon can be many eV wide, and another zero could have counted. Its energy hasn't been tested against measurement."], "structure": {"cell": {"a": 5.574, "b": 7.878, "c": 16.736}, "sites": [["Ca", "2a", 0, 0, 0], ["Ca", "4i", 0, 0, 0.3321], ["Ca", "4j", 0.5, 0, 0.1648], ["Y", "2d", 0.5, 0, 0.5], ["Mg", "4h", 0, 0.2368, 0.5], ["Mg", "8l", 0, 0.2575, 0.1638]], "relaxed_in": "r²SCAN", "starting_structure": "a calculated one from the Alexandria database"}, "values": {"unscreened_plasma_energy_of_free_electrons_eV": 4.28, "least_unscreened_plasma_energy_over_polarisations_eV": 4.01, "polarisation_of_plasmon_and_onset": "along a", "lowest_plasmon_eV": 10.02, "interband_onset_eV": null, "reflectance_percent": {"450 nm": 52, "550 nm": 54, "633 nm": 58, "650 nm": 58}, "permittivity_at_633_nm": {"ε1": -5.9, "ε2": 10}, "dip_in_reflectance": {"wavelength_nm": 490, "reflectance_percent": 51}, "interband_ε2": {"0.5 eV": 44, "0.75 eV": 20, "1 eV": 16, "1.25 eV": 12, "1.5 eV": 9.4, "2 eV": 9.7, "3 eV": 7.3, "5 eV": 2.4}, "plasmonic_quality_−ε1/ε2_at_633_nm": 0.59, "colour_CIELAB": {"L*": 79, "a*": 3, "b*": 2, "C*": 4}, "sunlight_absorbed_by_an_opaque_piece_percent": 34, "daylight_through_a_10_nm_film_percent": 42, "width_of_hyperbolic_range_eV": 0.0, "absorption_of_a_small_sphere_in_water_um2_per_um3": {"400 to 700 nm": 31, "700 to 1350 nm": 8.2}, "mean_interband_ε2_from_800_to_2500_nm": 17}, "ground_state": {"method": "r²SCAN", "program": "dft", "energy_above_hull_meV_per_atom": 19, "magnetic_order": "none"}, "notes_on_the_results": {"notes": ["The free electrons' plasma energy is 4.28 eV (4.5 along a, 4.0 along b and 4.3 along c). The plasmon is given for light polarised along a, where the crystal conducts best. With the transitions between bands, the lowest plasmon lies at 10.02 eV, where that polarisation's ε₁ rises through zero and ε₂, with the free electrons' part, is 0.15.", "Up to 8 eV, the mean ε₂ of the transitions between bands has a local peak of 3.4 at 5.6 eV. For light polarised along a, the ε₂ of the transitions between bands is already over 1 at 0.3 eV, the lowest energy that is looked at, so no onset is given. A clear window, in which it stays under 1 just above the plasmon, is looked for only where the plasmon lies under 5 eV.", "At 633 nm, depending on the polarisation, it reflects 61% along a, 57% along b and 56% along c, a contrast of 5 points.", "Between 0.5 and 5 eV, a small sphere of it in water absorbs with its most prominent peak at 4.18 eV, where its cross-section for each volume is 177 μm² per μm³ and ε is −3.0 + 2.3i for the polarisation that absorbs most. The sphere's plasmon needs ε₁ near −3.5 and a small ε₂."]}, "run_times": {"this_property": ["r²SCAN single point with independent-particle optics (12 atoms, 160 k-points, 80-point k-mesh for the optics, 192 bands, k·p interpolation between the k-points): 2.0 min on 4 vCPUs (AMD EPYC)."]}}